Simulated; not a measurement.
{"formula": "PdPtAgAu", "space_group": "R3m", "property": "band gap", "method": {"name": "HSE06, without phonons or spin–orbit coupling", "program": "dft", "known_error": "In our tests HSE06 closed several narrow gaps, of up to 0.3 eV, and an optical one of 0.75 eV. A zero can also be false where the real crystal has a lower symmetry."}, "values": {"band_gap_eV": 0.0, "band_gap_with_spin_orbit_eV": null}, "structure": {"cell": {"a": 2.809, "c": 28.336}, "sites": [["Pd", "3a", 0, 0, 0], ["Pt", "3a", 0, 0, 0.4145], ["Ag", "3a", 0, 0, 0.8307], ["Au", "3a", 0, 0, 0.2501]], "relaxed_in": "r²SCAN", "starting_structure": "a calculated one from the Alexandria database"}, "ground_state": {"method": "r²SCAN", "program": "dft", "energy_above_hull_meV_per_atom": 55, "band_gap_eV": 0.0, "band_gap_with_spin_orbit_eV": 0.0, "magnetic_order": "none"}, "notes_on_the_results": {"notes": ["HSE06 with spin–orbit coupling wasn't run, since so plain a metal would have no gap with it either."]}, "run_times": {"this_property": ["HSE06 single point with band energies (4 atoms, 256 k-points, bands at 5 k-points): 26 s on 16 vCPUs (AMD EPYC)."]}}